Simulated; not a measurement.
{"material": "amorphous SiO₂/largely crystalline HfO₂ with an oxide layer of 50% Ce and 50% Gd, at 10.9×10¹⁴ cations/cm²", "family": "thinner and thicker dipole layers between amorphous silica and largely crystalline hafnia", "design": {"dopant": "Ce", "codopant": "Gd", "share": 50, "cations": 12}, "added_cations_1e14_per_cm2": {"Ce": 5.44, "Gd": 5.44}, "method": "Learned potentials made this structure. NEP89 quenched the two films, and PET-MAD relaxed them, and then, with every mass set to 25 u, melted the middle of the stack at 5000 K, held it at 3200 K for 4.5 ps, cooled it to 1400 K in 9 ps and then to 100 K, and relaxed it. r²SCAN in VASP at 420 eV (PAW, Γ point, dipole correction) then relaxed it for up to 12 steps, towards 0.12 eV/Å. Atoms tagged 0 stayed where the potentials put them, and those tagged 2 moved as one body. A threshold shift is the vacuum step of a blank, which is the same stack with a layer of HfO₂, less this stack's. The learned potential is poor for open 4f shells, so it melted Y in place of Gd, and only the DFT relaxation tells the two apart. There Gd is trivalent, with its 4f electrons held in the core, so their levels are left out of the gap. Our DFT code has no PAW file of Eu, Gd or Yb with 4f in the core, so VASP calculated these cells. The undoped ones are our DFT code's. The blank's layer has as many cations as this one. What HSE06 adds to the blank is taken from a blank with eight. No cell was tested for whether bonds still join the silica to the hafnia.", "check_against_measurements": "At this dose the method failed its check. With La, Al and Y, mean shifts from the blank were 0.37 V off, where predicting no shift gives 0.29, though the three came out in the measured order. From the stack with no layer, which wasn't the check's zero, they were 0.20 V off. The measured values were interpolated or scaled from other doses, and the other elements and quantities are unchecked at this one. No measured shift was compared for Ce. Measured with Gd alone, in other stacks: about −0.35 V from a cap of unknown dose, though +0.11 V without the gate's silicon overlayer (Caraveo-Frescas et al., Applied Physics Letters, 2012).", "limits": "There is no silicon channel, gate metal or fixed charge, and the layer was put at the interface by hand. The potentials have no explicit long-range electrostatics. PET-MAD's energies favour large dipoles more than r²SCAN's do, so it probably exaggerates differences between layers. The slab's free faces can set its gap. The melt's height is fixed by an assumed volume for each oxide, which the added thickness mostly repeats.", "note": "This is one small glass. Its step scatters from glass to glass by 0.6 to 1.2 V, depending on the layer, so only the mean of many is a prediction. A state's shares are of its weight inside VASP's PAW spheres, and another division would give other shares.", "zero_of_the_shifts": "The blank only adds HfO₂ to HfO₂, which should shift nothing, yet its vacuum step lies 0.41 ± 0.05 V from that of the stack with no layer, for an unknown cause. So the zero of these shifts is unsure by about that much, and those from the blank were mostly more negative than the measured ones.", "threshold_shift_of_all_cells_V": {"mean": -0.702, "standard_error": 0.07, "cells": 125, "mean_from_the_stack_with_no_layer": -0.285}, "r2SCAN": {"vacuum_step_hafnia_less_silica_eV": -1.807, "slab_gap_eV": 1.516, "highest_filled_state_shares": {"Si": 0.01, "O": 0.97, "Hf": 0.0, "Gd": 0.0, "Ce": 0.02}, "lowest_empty_state_shares": {"Si": 0.0, "O": 0.01, "Hf": 0.0, "Gd": 0.0, "Ce": 0.99}, "threshold_shift_V": 0.083, "largest_force_left_eV_per_angstrom": 0.327, "dopants": {"Ce": {"effective_coordination_number": 5.29, "oxygen_bond_angstrom": 2.25, "share_of_its_oxygens_on_Si": 0.38, "share_of_its_oxygens_on_Hf": 0.53}, "Gd": {"effective_coordination_number": 5.25, "oxygen_bond_angstrom": 2.281, "share_of_its_oxygens_on_Si": 0.3, "share_of_its_oxygens_on_Hf": 0.52}}, "Si_O_Si_bridges": 40, "oxygens_on_one_Si": 16, "O_O_bonds": 0}, "structure_from_the_learned_potentials": {"cell_angstrom": [10.5, 10.5, 31.0], "elements": "Si Si O O Si O O Si O Si Si Si O O O O Si Si O O O O Si O O O O O Si O Si O O O O O Si O Si O Si O O O O O O O O O Si O Si Si Si Si O Si O O O O O Si Si O O O O O O Si O O O O O O Hf O O O O O Hf O O Hf O Hf O O Hf O O O Hf Hf O Hf Hf O O Hf O O O O Hf Hf O Hf Hf Hf O O O O Hf O O O O O O O Hf O Hf Hf O O Hf O O O O Hf Hf Hf O Hf O O Gd O Gd O Ce O O O O O O Ce Gd Gd O Gd O Ce O Ce Ce O O Ce O O O O O O Gd O O", "tags": "100111101110010111010010101001011010100111000111111010001110000100111010112212212112222221111121121222211212222121211112221111112122212121211122111111111111111111111111111111111", "positions_angstrom": [[6.881, 5.013, 14.198], [10.06, 7.42, 6.381], [2.42, 7.739, 7.52], [3.144, 8.125, 9.906], [0.578, 3.74, 17.627], [0.642, 3.445, 9.558], [6.509, 6.094, 10.242], [6.4, 3.985, 6.928], [5.572, 10.161, 10.659], [2.451, 1.501, 12.053], [8.866, 1.127, 12.03], [7.18, 6.887, 6.075], [9.618, 8.591, 7.433], [7.784, 9.615, 15.529], [2.889, 2.609, 8.444], [0.76, 9.318, 9.746], [0.434, 3.397, 11.167], [7.541, 4.893, 9.681], [6.654, 5.325, 5.985], [10.474, 4.801, 11.781], [2.307, 5.9, 5.724], [6.117, 7.909, 5.344], [5.904, 6.348, 11.735], [0.992, 3.598, 6.918], [4.286, 4.019, 10.026], [8.722, 7.001, 5.515], [0.842, 6.773, 10.351], [6.251, 1.048, 8.492], [8.091, 9.01, 7.798], [7.215, 3.702, 10.724], [3.432, 8.661, 8.37], [2.162, 0.798, 10.63], [3.967, 1.772, 12.458], [0.709, 1.144, 8.365], [4.586, 1.49, 15.821], [4.889, 4.062, 7.497], [9.973, 6.159, 11.026], [2.571, 5.163, 8.198], [4.986, 8.916, 5.969], [1.648, 8.685, 12.096], [1.572, 0.132, 9.281], [9.807, 10.275, 12.182], [0.806, 8.001, 5.477], [0.138, 6.085, 7.142], [6.625, 2.439, 6.347], [8.398, 4.58, 14.643], [7.709, 1.012, 10.888], [9.378, 7.211, 12.055], [9.856, 2.261, 11.501], [8.992, 5.611, 9.832], [1.612, 8.159, 10.526], [2.778, 10.134, 8.362], [0.679, 9.767, 12.911], [1.266, 2.675, 8.253], [3.678, 4.028, 8.564], [6.469, 0.862, 6.867], [5.264, 7.815, 11.811], [5.636, 9.355, 12.077], [7.005, 6.207, 13.014], [7.447, 4.266, 8.127], [7.717, 10.283, 6.811], [4.834, 8.659, 7.576], [3.55, 8.438, 5.283], [6.836, 0.213, 9.793], [1.484, 5.181, 6.972], [7.299, 7.582, 7.561], [1.771, 2.972, 11.987], [7.783, 9.494, 9.294], [8.241, 1.563, 13.459], [5.354, 0.035, 5.942], [4.576, 9.854, 13.188], [2.321, 7.546, 5.905], [0.365, 2.877, 19.024], [9.27, 7.12, 15.87], [3.672, 4.339, 25.666], [6.117, 7.833, 25.714], [8.026, 5.808, 19.906], [6.437, 6.081, 23.902], [7.554, 0.833, 24.182], [7.763, 4.32, 22.037], [3.716, 6.078, 23.706], [10.251, 1.011, 21.367], [2.587, 7.833, 22.011], [8.971, 9.581, 23.705], [7.554, 4.332, 24.188], [8.925, 7.834, 25.663], [3.671, 0.834, 25.657], [2.306, 7.83, 24.183], [6.112, 0.829, 25.707], [6.568, 4.242, 20.158], [5.3, 9.633, 19.919], [7.959, 9.802, 19.908], [9.137, 9.73, 21.541], [7.488, 7.85, 17.966], [8.919, 0.835, 25.658], [2.615, 0.768, 17.933], [1.588, 7.834, 20.174], [10.219, 6.081, 25.291], [10.288, 4.097, 21.548], [2.306, 4.332, 24.188], [4.97, 9.579, 25.285], [6.436, 2.583, 23.9], [1.191, 9.582, 23.904], [6.514, 0.842, 20.223], [2.784, 9.551, 19.982], [6.116, 4.328, 25.717], [4.758, 5.341, 12.209], [8.964, 2.586, 23.706], [4.968, 6.08, 25.293], [2.302, 0.833, 24.186], [3.715, 2.589, 23.707], [9.098, 5.92, 21.584], [7.557, 7.831, 24.187], [3.931, 2.551, 21.58], [1.186, 6.081, 23.896], [7.759, 0.808, 22.054], [2.795, 5.993, 19.977], [9.667, 3.894, 16.823], [1.351, 4.423, 20.312], [8.923, 4.339, 25.663], [3.718, 9.579, 23.701], [1.185, 2.582, 23.896], [2.606, 0.804, 22.016], [0.976, 5.192, 18.341], [5.301, 2.527, 19.712], [2.557, 4.44, 22.081], [9.047, 2.534, 21.618], [5.129, 7.805, 21.753], [10.218, 9.58, 25.293], [4.057, 6.01, 21.607], [0.867, 7.829, 25.713], [0.862, 0.833, 25.715], [4.968, 2.582, 25.292], [6.116, 3.665, 13.769], [0.866, 4.329, 25.714], [0.173, 9.152, 20.491], [3.675, 7.832, 25.656], [3.991, 9.606, 21.6], [10.216, 2.582, 25.29], [8.026, 9.722, 17.505], [5.119, 4.216, 21.731], [8.974, 2.648, 15.11], [6.442, 9.58, 23.894], [8.965, 6.083, 23.705], [5.783, 2.478, 17.372], [0.151, 1.755, 15.29], [3.549, 8.414, 14.502], [9.935, 9.848, 17.565], [6.151, 0.339, 14.751], [1.94, 3.43, 16.799], [5.053, 9.218, 15.801], [1.715, 0.537, 13.2], [6.68, 4.356, 18.058], [5.391, 5.92, 19.987], [1.815, 7.887, 18.156], [6.529, 7.74, 19.95], [0.579, 8.448, 16.377], [8.572, 8.086, 13.816], [7.433, 1.897, 16.064], [2.208, 1.443, 15.793], [2.401, 9.648, 15.813], [3.07, 6.072, 17.542], [2.582, 2.783, 20.159], [8.096, 5.746, 16.934], [5.316, 3.325, 11.722], [7.046, 9.462, 12.872], [4.492, 7.561, 18.038], [3.884, 9.611, 17.771], [6.37, 5.787, 15.539], [0.172, 8.979, 14.215], [7.832, 2.515, 20.047], [0.321, 6.381, 20.774], [8.184, 7.815, 21.901], [5.127, 0.868, 21.737], [1.408, 0.891, 19.858], [2.524, 6.832, 15.741], [6.494, 0.543, 18.117]]}, "structure_after_r2SCAN": {"cell_angstrom": [10.5, 10.5, 31.0], "elements": "Si Si O O Si O O Si O Si Si Si O O O O Si Si O O O O Si O O O O O Si O Si O O O O O Si O Si O Si O O O O O O O O O Si O Si Si Si Si O Si O O O O O Si Si O O O O O O Si O O O O O O Hf O O O O O Hf O O Hf O Hf O O Hf O O O Hf Hf O Hf Hf O O Hf O O O O Hf Hf O Hf Hf Hf O O O O Hf O O O O O O O Hf O Hf Hf O O Hf O O O O Hf Hf Hf O Hf O O Gd O Gd O Ce O O O O O O Ce Gd Gd O Gd O Ce O Ce Ce O O Ce O O O O O O Gd O O", "tags": "100111101110010111010010101001011010100111000111111010001110000100111010112212212112222221111121121222211212222121211112221111112122212121211122111111111111111111111111111111111", "positions_angstrom": [[6.941, 4.927, 14.087], [10.06, 7.42, 6.381], [2.42, 7.739, 7.52], [3.16, 8.112, 9.903], [0.584, 3.609, 17.423], [0.634, 3.457, 9.544], [6.425, 6.118, 10.162], [6.4, 3.985, 6.928], [5.546, 9.991, 10.535], [2.364, 1.499, 12.036], [8.818, 1.115, 11.947], [7.18, 6.887, 6.075], [9.618, 8.591, 7.433], [7.836, 9.499, 15.495], [2.889, 2.609, 8.444], [0.768, 9.292, 9.724], [0.342, 3.407, 11.134], [7.507, 4.932, 9.656], [6.654, 5.325, 5.985], [10.415, 4.822, 11.744], [2.307, 5.9, 5.724], [6.117, 7.909, 5.344], [5.828, 6.261, 11.674], [0.992, 3.598, 6.918], [4.295, 3.985, 10.021], [8.722, 7.001, 5.515], [0.86, 6.737, 10.3], [6.251, 1.048, 8.492], [8.091, 9.01, 7.798], [7.203, 3.774, 10.743], [3.432, 8.661, 8.37], [2.15, 0.802, 10.606], [3.852, 1.812, 12.5], [0.709, 1.144, 8.365], [4.619, 1.344, 15.617], [4.889, 4.062, 7.497], [9.963, 6.178, 10.962], [2.571, 5.163, 8.198], [4.986, 8.916, 5.969], [1.64, 8.649, 12.071], [1.56, 0.12, 9.266], [9.82, 10.314, 11.998], [0.806, 8.001, 5.477], [0.138, 6.085, 7.142], [6.625, 2.439, 6.347], [8.456, 4.463, 14.474], [7.565, 1.01, 10.906], [9.405, 7.262, 11.973], [9.704, 2.316, 11.393], [8.95, 5.667, 9.787], [1.618, 8.126, 10.49], [2.778, 10.134, 8.362], [0.601, 9.73, 12.816], [1.266, 2.675, 8.253], [3.678, 4.028, 8.564], [6.469, 0.862, 6.867], [5.156, 7.721, 11.905], [5.62, 9.268, 11.992], [7.021, 6.078, 12.86], [7.447, 4.266, 8.127], [7.717, 10.283, 6.811], [4.834, 8.659, 7.576], [3.55, 8.438, 5.283], [6.805, 0.17, 9.762], [1.484, 5.181, 6.972], [7.299, 7.582, 7.561], [1.624, 2.933, 12.005], [7.828, 9.511, 9.294], [8.212, 1.467, 13.405], [5.354, 0.035, 5.942], [4.587, 9.913, 13.047], [2.321, 7.546, 5.905], [0.34, 2.718, 18.783], [9.349, 6.977, 15.822], [3.647, 4.168, 25.433], [6.093, 7.662, 25.481], [7.985, 5.644, 19.686], [6.412, 5.911, 23.669], [7.529, 0.663, 23.949], [7.722, 4.159, 21.814], [3.692, 5.907, 23.473], [10.175, 0.836, 21.14], [2.537, 7.665, 21.8], [8.946, 9.41, 23.472], [7.53, 4.162, 23.955], [8.9, 7.663, 25.43], [3.646, 0.663, 25.424], [2.281, 7.66, 23.951], [6.088, 0.658, 25.474], [6.523, 4.085, 19.99], [5.256, 9.496, 19.742], [7.92, 9.686, 19.709], [9.089, 9.565, 21.335], [7.538, 7.774, 17.834], [8.894, 0.665, 25.425], [2.698, 0.636, 17.699], [1.564, 7.655, 19.978], [10.194, 5.91, 25.058], [10.22, 3.925, 21.294], [2.281, 4.162, 23.955], [4.946, 9.408, 25.052], [6.411, 2.413, 23.667], [1.166, 9.411, 23.671], [6.451, 0.688, 20.053], [2.74, 9.363, 19.75], [6.091, 4.158, 25.484], [4.711, 5.252, 12.187], [8.94, 2.416, 23.473], [4.943, 5.909, 25.06], [2.278, 0.662, 23.953], [3.691, 2.418, 23.474], [9.055, 5.763, 21.355], [7.532, 7.66, 23.954], [3.877, 2.379, 21.36], [1.162, 5.91, 23.664], [7.705, 0.653, 21.842], [2.754, 5.824, 19.784], [9.663, 3.793, 16.651], [1.308, 4.251, 20.115], [8.898, 4.168, 25.43], [3.694, 9.408, 23.468], [1.161, 2.411, 23.663], [2.562, 0.629, 21.794], [0.945, 5.048, 18.169], [5.258, 2.375, 19.555], [2.51, 4.271, 21.862], [8.997, 2.364, 21.391], [5.055, 7.64, 21.519], [10.193, 9.41, 25.06], [4.019, 5.83, 21.399], [0.843, 7.658, 25.48], [0.837, 0.662, 25.482], [4.943, 2.411, 25.059], [6.087, 3.604, 13.772], [0.841, 4.158, 25.481], [0.134, 8.931, 20.36], [3.65, 7.661, 25.423], [3.927, 9.457, 21.377], [10.192, 2.411, 25.057], [8.076, 9.664, 17.462], [5.069, 4.04, 21.547], [8.977, 2.542, 15.027], [6.417, 9.409, 23.661], [8.94, 5.913, 23.472], [5.728, 2.342, 17.224], [0.13, 1.625, 15.216], [3.537, 8.271, 14.182], [10.001, 9.82, 17.582], [6.21, 0.203, 14.642], [1.962, 3.356, 16.593], [5.055, 9.02, 15.561], [1.643, 0.491, 13.151], [6.626, 4.251, 17.885], [5.348, 5.732, 19.817], [1.814, 7.689, 17.958], [6.442, 7.585, 19.731], [0.565, 8.438, 16.24], [8.497, 7.889, 13.8], [7.461, 1.781, 15.992], [2.258, 1.331, 15.553], [2.429, 9.518, 15.58], [3.031, 5.906, 17.352], [2.529, 2.616, 19.949], [8.128, 5.641, 16.89], [5.322, 3.223, 11.706], [7.042, 9.337, 12.771], [4.527, 7.409, 17.929], [3.935, 9.436, 17.532], [6.521, 5.822, 15.392], [0.034, 8.959, 14.099], [7.774, 2.35, 19.829], [0.276, 6.203, 20.555], [8.13, 7.648, 21.679], [5.073, 0.706, 21.547], [1.307, 0.694, 19.575], [2.615, 6.702, 15.557], [6.411, 0.355, 17.933]]}, "run_times": ["melt and quench of 2 cells with the learned potential PET-MAD, 64 runs (177 atoms): 2,506 to 5,642 s each on 4 vCPUs (AMD EPYC, Intel Xeon).", "r²SCAN relaxation in VASP, 128 runs (177 atoms): 2,319 to 20,330 s each on 16 vCPUs (AMD EPYC, Intel Xeon).", "HSE06 single point in VASP, 4 runs (177 atoms): 1,984 to 5,320 s each on 16 vCPUs (AMD EPYC)."]}